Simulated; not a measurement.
{"formula": "AgSnTeSe", "space_group": "R-3m", "property": "band gap", "method": {"name": "HSE06, without phonons or spin–orbit coupling, but for the values that name the coupling", "program": "dft", "known_error": "In our tests HSE06 closed several narrow gaps, of up to 0.3 eV, and an optical one of 0.75 eV. A zero can also be false where the real crystal has a lower symmetry."}, "notes": ["The calculation keeps the crystal's symmetry, so it could miss a gap that needs orbitals or charges to order, or atoms to pair."], "structure": {"cell": {"a": 4.184, "c": 42.382}, "sites": [["Ag", "6c", 0, 0, 0.1846], ["Sn", "6c", 0, 0, 0.4093], ["Te", "6c", 0, 0, 0.2964], ["Se", "6c", 0, 0, 0.1195]], "relaxed_in": "r²SCAN+rVV10", "starting_structure": "a calculated one from the Alexandria database"}, "values": {"band_gap_eV": 0.0, "band_gap_with_spin_orbit_eV": 0.0}, "ground_state": {"method": "r²SCAN+rVV10", "program": "dft", "energy_above_hull_meV_per_atom": 72, "band_gap_eV": 0.0, "band_gap_with_spin_orbit_eV": 0.0, "magnetic_order": "none"}, "notes_on_the_results": {"notes": ["When HSE06 is made self-consistent with spin–orbit coupling, there is still no gap."]}, "run_times": {"this_property": ["HSE06 single point with band energies (8 atoms, 100 k-points, bands at 7 k-points): 29 s on 16 vCPUs (AMD EPYC).", "HSE06 single point (8 atoms, 100 k-points): 17 s on 16 vCPUs (AMD EPYC).", "r²SCAN+SOC single point with band energies (8 atoms, 128 k-points, with a search for the band edges over many further k-points): 13 s on 16 vCPUs (AMD EPYC).", "HSE06+SOC single point with band energies (8 atoms, 100 k-points, bands at 3 k-points): 4.0 min on 32 vCPUs (Intel Xeon).", "r²SCAN single point, 2 runs (8 atoms): 7 s (49 k-points) and 15 s (432 k-points) on 4 vCPUs (AMD EPYC).", "r²SCAN single point with band energies (8 atoms, 256 k-points, bands at 111 k-points): 9 s on 16 vCPUs (AMD EPYC).", "Together these used 2.4 vCPU-hours."]}}